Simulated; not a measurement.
{"formula": "Np2OF8", "space_group": "Immm", "property": "relaxed structure and formation energy", "method": {"name": "r²SCAN+rVV10", "program": "dft", "known_error": "On compounds of Pa to Cm in our tests, with or without rVV10, it missed over 50 measured formation enthalpies by 0.07 to 0.08 eV per atom and 147 volumes by 2.2% on average."}, "notes": ["A learned potential took the relaxation's first steps, and DFT finished it. No distortion of lower symmetry was looked for, except any that an order of spins or orbitals brings, so the crystal may be unstable against one.", "The values with spin–orbit coupling rest on a further run, with no atom moved and the spins started along c. All the others leave it out. With Pa to Cm we haven't tested the coupling's effect on the formation energy against measurement, and it can differ much between functionals and between programs.", "The hull is built from a list of measured and predicted phases of these elements, in the same method. Most of those were relaxed by a learned potential and then loosely by DFT, which in a few left the potential's cell as it was.", "In our tests the cohesive energies of Th to Cm missed by up to 1 eV per atom.", "A label such as F1 counts that element's sites, in the structure's order.", "The formation energy is relative to α-Np, O₂ molecules and F₂ molecules.", "Our list of phases has no other structure of this formula, so none was compared.", "A partly filled 5f shell has several states in r²SCAN, and a calculation can end in one that is up to 0.1 eV per atom above the lowest, with another gap and another ranking of the magnetic orders.", "The moments on neptunium are the spins alone, without the orbital moment, which opposes the spin and is usually as large or larger. The real moments on neptunium, and their order, may be quite different, or they may vanish.", "Neptunium has no stable isotope, so this crystal is radioactive.", "Its gap is called direct or indirect in the zone of the magnetic cell, which is twice as large as the crystal's primitive cell and folds its bands. r²SCAN puts the filled 5f levels of neptunium too high and the empty ones too low, so the real gap may be much wider than r²SCAN's, as it was by 1.5 to 2 eV in our tests of three dioxides.", "With spin–orbit coupling a gap in r²SCAN+rVV10 is usually too narrow, so it needn't be nearer the real one than the gap without.", "r²SCAN+rVV10 can choose the wrong magnetic order, or give one to a crystal that really has none."], "caution": "Some of these results are doubtful; see the notes after them.", "structure": {"cell": {"a": 4.432, "b": 7.643, "c": 11.267}, "sites": [["Np", "4i", 0, 0, 0.1805], ["O", "2a", 0, 0, 0], ["F", "4i", 0, 0, 0.3566], ["F", "4j", 0.5, 0, 0.1482], ["F", "8l", 0, 0.2664, 0.175]], "relaxed_in": "r²SCAN+rVV10", "before_relaxation": {"source": "a calculated one from the Alexandria database", "space_group": "Immm", "cell": {"a": 4.504, "b": 8.455, "c": 12.049}, "sites": [["Np", "4i", 0, 0, 0.1702], ["O", "2a", 0, 0, 0], ["F", "4i", 0, 0, 0.3368], ["F", "4j", 0.5, 0, 0.1599], ["F", "8l", 0, 0.2397, 0.1679]]}}, "values": {"formation_energy_eV_per_atom": -3.508, "energy_above_hull_meV_per_atom": 127, "cohesive_energy_eV_per_atom": 5.31, "band_gap_eV": 1.31, "gap_is_direct": true, "least_direct_gap_eV": 1.31, "density_g_per_cm3": 5.59, "volume_Å3_per_atom": 17.35, "magnetic_order": "antiferromagnetic", "kind_of_order_is_decided_in_this_method": true, "net_moment_μB_per_formula_unit": 0.0, "formation_energy_with_spin_orbit_eV_per_atom": -3.542, "band_gap_with_spin_orbit_eV": 1.1, "dimensions_of_bonding": 1, "is_polar": false, "nearest_neighbours_Å": {"Np–F": 1.98, "Np–O": 2.03}, "neighbours": {"Np": "5 F (1 at 1.98, 2 at 2.04 and 2 at 2.25 Å) and 1 O at 2.03 Å [NpF₅O octahedron, uneven bonds, angles 81 to 99°]", "O": "2 Np at 2.03 Å (180° apart)", "F1": "1 Np at 1.98 Å", "F2": "2 Np at 2.25 Å (161° apart)", "F3": "1 Np at 2.04 Å"}, "lowest_mixture_of_other_formulas": [{"formula": "NpF4", "space_group": "C2/c", "share_of_atoms": 0.909, "formation_energy_eV_per_atom": -3.992, "structure_is_from": "the Materials Project"}, {"formula": "O2", "space_group": "C2/m", "share_of_atoms": 0.091, "formation_energy_eV_per_atom": -0.068, "structure_is_from": "the Materials Project"}], "energy_above_that_mixture_meV_per_atom": 127}, "notes_on_the_results": {"notes": ["Through its 1 O and 5 F, Np shares corners with 3 Np (Np–O/F–Np 161 to 180°).", "The strongest bonds, judged by their lengths, form chains, and the shortest contact between those is F–F at 2.68 Å.", "In its magnetic order, a distortion strains the crystal by up to 0.4% and shifts atoms by up to 0.07 Å, which is averaged out in the structure that is given."]}, "run_times": {"relaxation_and_ground_state": ["The learned potential PET-OMat, first guess at the structure, which DFT may not use (11 atoms): 11 s on 4 vCPUs (AMD EPYC).", "r²SCAN+rVV10 single point, 7 runs (11 atoms): from 13 s (128 k-points, light settings) to 42 s (128 k-points, spin-polarised, light settings) on 4 vCPUs (AMD EPYC), summing to 3.1 min.", "r²SCAN+rVV10 single point, 31 runs (spin-polarised): from 12 s (11 atoms, 80 k-points, light settings) to 1.9 min (22 atoms, 64 k-points, light settings) on 16 vCPUs, summing to 26 min.", "r²SCAN+rVV10 relaxation, 12 runs (spin-polarised): from 72 s (11 atoms, 540 k-points, 7 steps) to 24 min (22 atoms, 160 k-points, 11 steps) on 16 vCPUs, summing to 84 min.", "r²SCAN+rVV10 single point with band energies, 5 runs (22 atoms, spin-polarised): from 42 s (25 k-points, bands at 8 k-points) to 2.5 min (160 k-points, bands at 63 k-points) on 16 vCPUs, summing to 7.8 min.", "r²SCAN+rVV10+SOC single point with band energies, 2 runs (22 atoms, 25 k-points): 3.8 min (bands at 8 k-points) and 24 min (with a search for the band edges over many further k-points) on 16 vCPUs (Intel Xeon).", "Together these used 39 vCPU-hours."]}}